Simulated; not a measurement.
{"formula": "BaCoPaO5", "space_group": "C2/c", "property": "band gap", "method": {"name": "HSE06, without phonons or spin–orbit coupling, but for the values that name the coupling", "program": "dft", "known_error": "In our tests on 44 magnetic insulators of 3d metals, HSE06 missed the measured gap, mostly an edge of absorption, by 0.7 eV on average, and was usually too wide."}, "notes": ["HSE06's band edges were sought on its k-mesh, at points where the ground state's bands lie at or near their edges, and where its own levels pointed to a narrower gap. So a place that symmetry doesn't fix is usually taken from those bands, and is only rough.", "Excitations within a partly filled d shell can absorb light far below this gap.", "That is with the moments along c, and is only an estimate, since a magnet's band edges may be other states in the two methods.", "Coordinates of k are in the reciprocal axes of the conventional cell.", "The remaining notes are on the crystal's structure and ground state.", "Few compounds of Pa have been made, so a missing competing phase is likelier than usual.", "r²SCAN+U can choose the wrong magnetic order, or give one to a crystal that really has none."], "structure": {"cell": {"a": 7.189, "b": 10.002, "c": 7.959, "beta": 111.82}, "sites": [["Ba", "4e", 0, 0.3365, 0.25], ["Co", "4e", 0, 0.6835, 0.25], ["Pa", "4a", 0, 0, 0], ["O", "4e", 0, 0.0763, 0.25], ["O", "8f", 0.0908, 0.201, 0.6096], ["O", "8f", 0.1843, 0.4369, 0.9052]], "relaxed_in": "r²SCAN+U (U = 2.3 eV on Co)", "starting_structure": "a calculated one from the Alexandria database"}, "values": {"band_gap_eV": 3.0, "gap_type": "indirect", "valence_top_at": "near k = (0.28, 0, 0.24)", "conduction_bottom_at": "zone-boundary point k = (0.5, 0.5, −0.5)", "least_direct_gap_eV": 3.03, "least_direct_gap_at": "zone-boundary point k = (0.5, 0.5, 0)", "band_gap_with_spin_orbit_eV": 2.96, "sizes_of_the_largest_moments_within_atomic_spheres_μB": {"Co": 2.94, "O": 0.18}}, "ground_state": {"method": "r²SCAN+U", "program": "dft", "energy_above_hull_meV_per_atom": 92, "band_gap_eV": 1.67, "band_gap_with_spin_orbit_eV": 1.63, "magnetic_order": "antiferromagnetic"}, "notes_on_the_results": {"notes": ["The gap with spin–orbit coupling is HSE06's, less the 0.04 eV that the coupling takes from the gap in r²SCAN+U on this structure."]}, "run_times": {"this_property": ["HSE06 single point with band energies (16 atoms, 30 k-points, bands at 6 k-points, spin-polarised): 7.5 min on 16 vCPUs (Intel Xeon)."]}}